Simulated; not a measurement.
{"formula": "Ti2RhIrAs2", "space_group": "Pm", "property": "point defect", "of": {"defect": "Ir vacancy", "site": ["Ir", "1b", 0.688, 0.5, 0.5627]}, "method": {"name": "HSE06 supercell at one k-point, with the atoms held where r²SCAN left them after a search in PBEsol, and corrected for its size", "program": "VASP 6.6.1, with our DFT code for the band gap and the permittivities, and pydefect 0.10.1 for the correction"}, "notes": ["This method has missed carriers that trap themselves on low-spin Co in its oxides, so it may miss one on Ir and Rh here, and a level near a band edge may in truth be deeper.", "Each charge's spin was chosen at a k-point that splits degenerate levels, and in PBEsol unless another came close there, so a higher one may be the true one.", "The remaining notes are on the crystal's structure and ground state.", "The gap in r²SCAN is typically 20 to 30% too narrow, by our tests."], "caution": "Some of these results are doubtful; see the notes after them.", "structure": {"cell": {"a": 7.2, "b": 4.158, "c": 13.784, "beta": 100.03}, "sites": [["Ti", "1a", 0, 0, 0], ["Ti", "1a", 0.2481, 0, 0.7498], ["Ti", "1a", 0.4985, 0, 0.5006], ["Ti", "1a", 0.7496, 0, 0.2486], ["Ti", "1b", 0.0017, 0.5, 0.5008], ["Ti", "1b", 0.2491, 0.5, 0.2484], ["Ti", "1b", 0.4999, 0.5, 0.0008], ["Ti", "1b", 0.7517, 0.5, 0.751], ["Rh", "1a", 0.187, 0, 0.5628], ["Rh", "1a", 0.6875, 0, 0.0615], ["Rh", "1a", 0.9373, 0, 0.8132], ["Rh", "1b", 0.1865, 0.5, 0.0616], ["Ir", "1a", 0.4375, 0, 0.3124], ["Ir", "1b", 0.4377, 0.5, 0.813], ["Ir", "1b", 0.688, 0.5, 0.5627], ["Ir", "1b", 0.9373, 0.5, 0.3127], ["As", "1a", 0.1251, 0, 0.3755], ["As", "1a", 0.3745, 0, 0.1239], ["As", "1a", 0.6256, 0, 0.8752], ["As", "1a", 0.8759, 0, 0.6259], ["As", "1b", 0.1239, 0.5, 0.875], ["As", "1b", 0.374, 0.5, 0.625], ["As", "1b", 0.6247, 0.5, 0.375], ["As", "1b", 0.8744, 0.5, 0.1241]], "relaxed_in": "r²SCAN", "starting_structure": "a calculated one from the Open Quantum Materials Database"}, "values": {"host_band_gap_eV": 1.73, "stable_charges": [1, 0, -1], "further_charges_may_be_stable": true, "transition_levels": [{"charges": "+1/0", "above_valence_band_eV": 0.98, "below_conduction_band_eV": 0.74}, {"charges": "0/-1", "above_valence_band_eV": 1.01, "below_conduction_band_eV": 0.72}]}, "ground_state": {"method": "r²SCAN", "program": "our DFT code", "energy_above_hull_meV_per_atom": 0, "magnetic_order": "none"}, "notes_on_the_results": {"notes": ["Charges from +3 to −3 were calculated, in a supercell of 96 atoms whose images lie 11.0 Å apart. There, at one mean-value k-point, away from Γ, VASP relaxed 17 defect structures with PBEsol, and then, with r²SCAN, the best at each charge that the defect held. A relaxation stops, often at its first step in the second functional, once it is predicted to gain under 4 meV more in the first or 8 meV in the second, and that gain is counted. One that runs out of steps may have up to 50 meV left. The size correction (after Kumagai and Oba) uses a static permittivity of 24. Of three sites it is on the one that is lowest at a charge of +1, by 0.02 and 0.04 eV in PBEsol. Its other charges were started only there, and on another site its levels may differ. Of the four sites that Ir has, only three were calculated.", "VASP then ran HSE06 on five of the defect's structures and on the perfect cell, with the atoms held. Those are the states that were stable in r²SCAN or might become so, and the hybrid hasn't tested any other charge. The valence-band top is the perfect cell's highest level, moved by r²SCAN's step from its k-point to the true top, and the gap of 1.7 eV is HSE06's by our DFT code. These values leave out spin–orbit coupling, which narrows the ground state's gap by 0.10 eV.", "A charge of −2 or −3 isn't counted, since its last carriers may belong to the host, and stay near the defect only in so small a cell. But it may be a real state of the defect.", "As the Fermi level rises through the gap, the defect's charge seems to go from +1 to 0, then −1, then −2, then −3. (+1/0) lies 0.98 eV above the valence-band top and 0.74 eV below the conduction-band bottom. (0/−1) lies 1.01 eV above the valence-band top and 0.72 eV below the conduction-band bottom. (−1/−2) isn't settled, and came out 1.27 eV above the valence-band top and 0.46 eV below the conduction-band bottom. (−2/−3) isn't settled, and came out 1.33 eV above the valence-band top and 0.40 eV below the conduction-band bottom.", "Counting from the valence-band top, the study from r²SCAN's energies, in the same gap, has (+1/−1) at 1.01 eV. Not all of that study's levels are settled.", "At a charge of +1, its 4 nearest Ti (at first 2.55 Å away) move about 0.2 Å inwards, and its 4 nearest As (at first 2.55 Å away) move about 0.05 Å inwards. At a charge of 0, with one unpaired electron and 65% of the atoms' spin on four Ti, its 4 nearest Ti (at first 2.55 Å away) move about 0.25 Å inwards, and its 4 nearest As (at first 2.55 Å away) move about 0.1 Å inwards. At a charge of −1, with two unpaired electrons and 65% of the atoms' spin on four Ti, its 4 nearest Ti (at first 2.55 Å away) move about 0.25 Å inwards, and its 4 nearest As (at first 2.55 Å away) move about 0.1 Å inwards. At a charge of −2, with one unpaired electron and 65% of the atoms' spin on four Ti, its 4 nearest Ti (at first 2.55 Å away) move about 0.3 Å inwards, and its 4 nearest As (at first 2.55 Å away) move about 0.1 Å inwards. At a charge of −3, its 4 nearest Ti (at first 2.55 Å away) move about 0.35 Å inwards, and its 4 nearest As (at first 2.55 Å away) move about 0.1 Å inwards.", "The study in r²SCAN has these doubts, which the hybrid hasn't tested. Two or more of the vacancy's holes can bond the anions around it in many ways, and the search began from few of those. In our tests on cations' vacancies a wider one lowered some states by over 1 eV, and changed the stable charges of 25 of 38, mostly by adding a positive one low in the gap. So at the charges that hold that many holes the energy may be too high, and a stable charge or a level may be missing or wrong. A separate search, for the crystal's doping limits, found this defect lower, with a formation energy at the valence-band top of 4.26 eV at a charge of −2 and 5.90 eV at −3, though perhaps on another site. So a stable charge or a level may be missing or wrong here.", "The charge 0 is stable by only 0.02 eV, which is within this method's error, so it may not be stable at all."], "on_the_method": {"known_error": "This sort of defect wasn't checked systematically, but donors' levels deeper than 0.1 eV were 0.3 eV from measured ones on average, and anion vacancies' 0.5 eV."}}, "run_times": {"this_property": ["Our DFT code, r²SCAN single point (24 atoms, 30 k-points): 29 s on 4 vCPUs (AMD EPYC).", "Our DFT code, HSE06 single point with band energies (24 atoms, 40 k-points, bands at 4 k-points): 4.5 min on 32 vCPUs (AMD EPYC).", "Our DFT code, r²SCAN single point with band energies (24 atoms, 48 k-points, bands at 4 k-points): 16 s on 16 vCPUs (AMD EPYC).", "Our DFT code, r²SCAN DFPT Γ-point phonons, permittivity and Born charges with their ground state (24 atoms, 70 k-points, further k-points of its own for the field's response): 5.5 min on 16 vCPUs (AMD EPYC).", "pydefect, finite-size charge corrections, 23 runs: 2 to 4 s each on 4 vCPUs, summing to 68 s.", "Its runs, timed or not, include those on the perfect crystal, and the semilocal search for the defect's structures."]}}